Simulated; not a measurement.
{"formula": "ScCrRh2", "space_group": "P4/mmm", "property": "altermagnetism and spin splitting", "method": {"name": "r²SCAN", "program": "dft", "known_error": "Its classing of a given order agreed with a second analysis for all 137 antiferromagnets in our tests, so it is as sure as the calculated order and structure."}, "notes": ["The remaining notes are on the crystal's structure and ground state.", "r²SCAN puts the magnetic metals Cr, Fe and Co too low in energy beside many of their compounds, so one that has been made can seem unstable, most of all where that element is among its competing phases.", "r²SCAN can give a metal moments that are too large, or that the real one lacks, and can choose the wrong order."], "structure": {"cell": {"a": 4.358, "c": 3.197}, "sites": [["Sc", "1a", 0, 0, 0], ["Cr", "1c", 0.5, 0.5, 0], ["Rh", "2e", 0, 0.5, 0.5]], "relaxed_in": "r²SCAN", "starting_structure": "a calculated one from the Alexandria database"}, "values": {"is_altermagnet": false, "largest_spin_moment_within_a_sphere_μB": 3.28}, "ground_state": {"method": "r²SCAN", "program": "dft", "energy_above_hull_meV_per_atom": 25, "magnetic_order": "antiferromagnetic"}, "notes_on_the_results": {"notes": ["In the calculated order, spins are opposed in all of the Cr–Cr pairs at 3.20 Å and in all at 4.36 Å. The real crystal's pattern can be another.", "It isn't an altermagnet, since a translation takes one spin's atoms to the other's, which makes the two spins' bands the same at every k-point. None of the orders that were searched is one."]}}